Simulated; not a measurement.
{"formula": "Y2BiO2", "space_group": "I4/mmm", "property": "dilute substitutional solute", "of": {"solute": "In"}, "method": {"name": "r²SCAN supercell, relaxed in a fixed cell and corrected for its strain", "program": "dft", "known_error": "In pure non-magnetic metals, plain r²SCAN missed 22 measured heats of solution by 0.13 eV on average and up to 0.5, 32 changes of volume by 0.6 Å³ and up to 3.8, with transition metals' the worst, and 18 bindings with a vacancy by 0.07 eV and up to 0.2, and all three heats at saturation were 0.3 to 0.7 eV too high; no compound was checked."}, "notes": ["One atom of In took the place of one of Bi or Y or O in a supercell of 60 atoms that repeats every 10.9 Å, and the atoms were relaxed in the fixed cell. Each of three unlike sites was calculated.", "No site between the atoms was calculated. Each relaxation kept its starting symmetry, so a lower form with less would have been missed. Zero-point motion and the entropy of vibrations are left out.", "The values leave out spin–orbit coupling."], "values": {"replaces": "Bi", "heat_of_solution_from_its_element_eV": 0.19, "chemical_potential_of_the_replaced_atom_for_that_heat_from_its_element_eV": -0.93, "heat_of_solution_at_saturation_eV": 0.45, "change_of_volume_Å3_per_solute_atom": -0.2}, "structure": {"cell": {"a": 3.869, "c": 13.491}, "sites": [["Y", "4e", 0, 0, 0.3314], ["Bi", "2a", 0, 0, 0], ["O", "4d", 0, 0.5, 0.25]], "relaxed_in": "r²SCAN", "starting_structure": "a calculated one from the Materials Project"}, "ground_state": {"method": "r²SCAN", "program": "dft", "energy_above_hull_meV_per_atom": 0, "magnetic_order": "none"}, "notes_on_the_results": {"notes": ["Its heat of solution on Bi is 0.19 eV, counted from tetragonal In (space group I4/mmm). That is for the growth of the host that favours the solute most, with a chemical potential, counted from the element at 0 K, of −0.93 eV for Bi, in equilibrium with solid YBi from the Materials Project and solid Y₂O₃ from the Materials Project. It would be 2.43 eV on Y and 5.37 eV on O, in the growth that favours each. So those differences aren't site preferences. In a growth in which the host is poorest in Bi, the In prefers the site of Bi to that of Y by 3.64 eV. In a growth in which the host is poorest in Y, the In prefers the site of Bi to that of Y by 1.31 eV. In a growth in which the host is poorest in O, the In prefers the site of Bi to that of Y by 3.64 eV. At saturation the heat on Bi is 0.45 eV, with chemical potentials, counted from the elements at 0 K, of −0.26 eV for In and −0.93 eV for Bi, in equilibrium with solid YBi from the Materials Project, solid Y₂O₃ from the Materials Project and solid YIn₃ from the Materials Project. The higher that is, the less dissolves.", "Relaxing moves the nearest atoms: 8 Y by 0.03 Å outwards on average; 4 Bi by 0.16 Å inwards on average; 8 O by 0.01 Å outwards on average. By the cell's stress and the host's bulk modulus, each atom of In would hardly change the crystal's volume, by −0.2 Å³. No moment was put on the solute."]}, "run_times": {"this_property": ["Choice of a supercell: 2 s on 16 vCPUs (AMD EPYC).", "r²SCAN single point, 7 runs: from 24 s (5 atoms, 1,728 k-points) to 3.1 min (60 atoms, 144 k-points) on 16 vCPUs (AMD EPYC), summing to 9.6 min.", "r²SCAN relaxation in a fixed cell, 6 runs (60 atoms, 16 k-points): from 32 s (4 steps) to 89 s (8 steps) on 16 vCPUs (AMD EPYC), summing to 5.6 min.", "Together these used 4.1 vCPU-hours.", "Its runs, timed or not, include those on the perfect crystal, but not any shared ones behind its elements' energies and its competing phases."]}}